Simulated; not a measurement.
{"formula": "Ni3MoO4(TeO3)2", "space_group": "P2_12_12_1", "property": "a calculation that gave no result", "of": {"calculation": "magnetocrystalline anisotropy", "settings": {"functional": "r2SCAN", "self-consistent": false}}, "method": {"name": "magnetocrystalline anisotropy, for the crystal as relaxed in r²SCAN+U (U = 2.4 eV on Ni and 2.7 eV on Mo)", "program": "dft"}, "notes": ["The remaining notes are on the crystal's structure and ground state.", "In our tests on oxides of divalent Mn or Ni, the gap in r²SCAN with a U was mostly too narrow, by up to 1.8 eV.", "r²SCAN+U can choose the wrong magnetic order, or give one to a crystal that really has none."], "structure": {"cell": {"a": 4.963, "b": 10.204, "c": 17.629}, "sites": [["Ni", "4a", 0.2003, 0.2182, 0.0669], ["Ni", "4a", 0.2475, 0.0382, 0.2299], ["Ni", "4a", 0.2479, 0.3903, 0.2158], ["Mo", "4a", 0.2041, 0.5139, 0.8975], ["Te", "4a", 0.1918, 0.7216, 0.1839], ["Te", "4a", 0.1935, 0.0323, 0.9183], ["O", "4a", 0.0422, 0.2129, 0.2307], ["O", "4a", 0.0682, 0.6503, 0.6175], ["O", "4a", 0.0717, 0.1442, 0.7154], ["O", "4a", 0.0732, 0.5774, 0.4556], ["O", "4a", 0.0789, 0.4203, 0.7079], ["O", "4a", 0.0772, 0.4421, 0.3183], ["O", "4a", 0.0803, 0.9793, 0.3319], ["O", "4a", 0.0841, 0.9154, 0.6279], ["O", "4a", 0.0991, 0.8415, 0.4712], ["O", "4a", 0.1096, 0.6489, 0.9487]], "relaxed_in": "r²SCAN+U (U = 2.4 eV on Ni and 2.7 eV on Mo)", "starting_structure": "a measured one from the Crystallography Open Database"}, "ground_state": {"method": "r²SCAN+U", "program": "dft", "energy_above_hull_meV_per_atom": 0, "magnetic_order": "antiferromagnetic"}, "notes_on_the_results": {"notes": ["The anisotropy is not settled, since the spins' response to spin–orbit coupling comes out unstable. An unstable response may be the method's fault, or the calculated collinear order may be no minimum."]}, "run_times": {"this_calculation": ["r²SCAN single point with force-theorem magnetic anisotropy, stopped by an error, 3 runs (64 atoms, 18 k-points, spin-polarised): 12 to 23 min each on 16 vCPUs (AMD EPYC), summing to 49 min."]}}